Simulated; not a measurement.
{"formula": "Ag2Cr2AsS6", "space_group": "C2/m", "property": "relaxed structure and formation energy", "method": {"name": "r²SCAN", "program": "our DFT code", "known_error": "On compounds other than oxides and halides in our tests, it missed measured formation enthalpies by 0.06 eV per atom and volumes by 1.6% on average. Its competing phases and elements may have used one too. Put on one zero, their energies agreed within 0.13 meV per atom in nine of ten, but about one magnetic run in fifty ended in another state."}, "notes": ["A learned potential took the relaxation's first steps, and DFT finished it. No distortion of lower symmetry was looked for, except any that an order of spins or orbitals brings, so the crystal may be unstable against one.", "The hull is built from a list of measured and predicted phases of these elements, in the same method. Most of those were relaxed by a learned potential and then loosely by DFT, which in a few left the potential's cell as it was.", "In our tests the cohesive energies of 22 transition metals missed by 0.4 eV per atom on average, and a compound carries its elements' errors in proportion.", "A label such as S1 counts that element's sites, in the structure's order.", "Our list of phases has no other structure of this formula, so none was compared.", "Its gap is called direct or indirect in the zone of the magnetic cell, which is twice as large as the crystal's primitive cell and folds its bands.", "r²SCAN can choose the wrong magnetic order, or give one to a crystal that really has none."], "caution": "Some of these results are doubtful; see the notes after them.", "structure": {"cell": {"a": 6.128, "b": 10.544, "c": 6.986, "beta": 92.98}, "sites": [["Ag", "4g", 0, 0.1484, 0], ["Cr", "4h", 0, 0.3384, 0.5], ["As", "2c", 0, 0, 0.5], ["S", "4i", 0.3484, 0, 0.6888], ["S", "8j", 0.1605, 0.1715, 0.3155]], "relaxed_in": "r²SCAN", "before_relaxation": {"source": "a calculated one from the Alexandria database", "space_group": "C2/m", "cell": {"a": 6.171, "b": 10.638, "c": 7.48, "beta": 103.68}, "sites": [["Ag", "4g", 0, 0.1584, 0], ["Cr", "4h", 0, 0.3401, 0.5], ["As", "2c", 0, 0, 0.5], ["S", "4i", 0.3929, 0, 0.6778], ["S", "8j", 0.1241, 0.1734, 0.3251]]}}, "values": {"formation_energy_eV_per_atom": -0.542, "energy_above_hull_meV_per_atom": 38, "cohesive_energy_eV_per_atom": 3.57, "band_gap_eV": 0.69, "gap_is_direct": false, "least_direct_gap_eV": 0.87, "density_g_per_cm3": 4.32, "volume_Å3_per_atom": 20.49, "magnetic_order": "antiferromagnetic", "kind_of_order_is_decided_in_this_method": true, "net_moment_μB_per_formula_unit": 0.0, "dimensions_of_bonding": 3, "is_polar": false, "nearest_neighbours_Å": {"Cr–S": 2.37, "Ag–S": 2.38, "As–S": 2.45}, "neighbours": {"Ag": "2 S at 2.38 Å (168° apart) and 1 Ag at 3.13 Å [2 more S at 3.50 Å]", "Cr": "6 S (2 at 2.37, 2 at 2.39 and 2 at 2.42 Å) [CrS₆ octahedron, angles 84 to 95°]", "As": "6 S (2 at 2.45 and 4 at 2.46 Å) [AsS₆ octahedron, angles 85 to 95°]", "S1": "2 Cr at 2.37 Å and 1 As at 2.45 Å", "S2": "1 Ag at 2.38 Å, 2 Cr at 2.39 and 2.42 Å and 1 As at 2.46 Å"}, "shortest_distances_of_other_pairs_Å": {"Cr–Cr": 3.41}, "lowest_mixture_of_other_formulas": [{"formula": "AgCrS2", "space_group": "R-3m", "share_of_atoms": 0.727, "formation_energy_eV_per_atom": -0.744, "structure_is_by_analogy": true}, {"formula": "As2S3", "space_group": "P2_1/c", "share_of_atoms": 0.227, "formation_energy_eV_per_atom": -0.168, "structure_is_from": "the Materials Project"}, {"formula": "S", "share_of_atoms": 0.045}], "energy_above_that_mixture_meV_per_atom": 38}, "repeats": [{"of": "relaxation and ground state", "report": ["VASP relaxed Ag₂Cr₂AsS₆ again in r²SCAN, from our DFT code's structure but with its own starting spins, with VASP's own PAW files and energies of the elements. Our DFT code's values are in brackets.", "It has space group C2/m, with a = 6.129 Å (6.128 Å), b = 10.546 Å (10.544 Å), c = 6.989 Å (6.986 Å), β = 93.11° (92.98°), and no atom shifted by more than 0.004 Å within the cell.", "Formation energy: −0.549 eV per atom (−0.542).", "Volume: 20.50 Å³ per atom (20.49).", "Gap: 0.47 eV (0.69).", "Net moment: 5.00 μB per formula unit (0.00).", "Largest site moment: 2.60 μB (2.61).", "Magnetism: undecided, since the lowest states are too close to rank with confidence. One has opposed spins and no net moment, and the results here are for another, which is ferromagnetic, with a net moment of 5.00 μB per formula unit (μ₀M = 0.258 T). The moments within atomic spheres, whose radii are about 0.4 of each atom's shortest bond and so grow with it, are Cr 2.60, As −0.04, S1 −0.12, S2 −0.09 μB.", "No state is clearly lower than this one, of those found from 14 collinear starts. On the structure relaxed from parallel spins, rougher runs with fewer k-points give the states these energies in meV per Cr, by the share of Cr–Cr pairs that are opposed: none at 3.41 Å, none at 3.59 Å and all at 6.99 Å, −2.5; none at 3.41 Å, none at 3.59 Å and half at 6.99 Å, −1.5; parallel, 0; none at 3.41 Å, all at 3.59 Å and none at 6.99 Å, +93; all at 3.41 Å, half at 3.59 Å and all at 6.99 Å, +139. With the full k-points, and relaxed only where that promised a gain, the best other state lies 2.6 meV per Cr lower. That is within these runs' error, and here parallel spins are shown. The gap depends on the order: in r²SCAN and on the same k-points, the other state, with opposed spins and no net moment, has a gap that is 0.24 eV wider. The list leaves out further states, from +93 up."], "run_times": {"this_calculation": ["The learned potential PET-OMat, finite-difference Hessian to precondition DFT's relaxation (11 atoms): 12 s on 4 vCPUs (AMD EPYC)."]}}], "notes_on_the_results": {"notes": ["The formation energy is relative to fcc Ag, antiferromagnetic bcc Cr, black As (not its usual form) and orthorhombic S₈.", "The AgCrS₂ in the mixture lies 14 meV per atom below a measured form, which is in space group R3m (COD 1534298).", "Without a U, the gap in r²SCAN of a compound with moments on an open d shell can be several times too narrow."]}, "run_times": {"relaxation_and_ground_state": ["The learned potential PET-OMat, first guess at the structure, which DFT may not use (11 atoms): 9 s on 4 vCPUs (Intel Xeon).", "Our DFT code, r²SCAN single point, 5 runs (11 atoms): from 6 s (60 k-points, light settings) to 19 s (60 k-points, spin-polarised, light settings) on 4 vCPUs (AMD EPYC), summing to 67 s.", "Our DFT code, r²SCAN single point, 22 runs (spin-polarised): from 9 s (22 atoms, 30 k-points, light settings) to 26 s (22 atoms, 80 k-points, light settings) on 16 vCPUs (AMD EPYC), summing to 5.4 min.", "Our DFT code, r²SCAN relaxation, 4 runs (spin-polarised): from 12 s (11 atoms, 96 k-points, 2 steps) to 50 s (22 atoms, 45 k-points, 11 steps) on 16 vCPUs (AMD EPYC), summing to 1.9 min.", "Our DFT code, r²SCAN single point with band energies, 3 runs (22 atoms, 96 k-points, spin-polarised): from 25 s (bands at 25 k-points) to 46 s (bands at 98 k-points) on 16 vCPUs (AMD EPYC), summing to 1.9 min.", "Together these used 2.5 vCPU-hours."]}}